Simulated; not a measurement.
{"formula": "OsSbTe", "space_group": "P2_1/c", "property": "Seebeck coefficient against doping and temperature", "of": {"carriers": "holes"}, "method": {"name": "Boltzmann equation at a constant relaxation time, on r²SCAN's bands with spin–orbit coupling", "program": "The DFT code and BoltzTraP2 26.3.1", "known_error": "In our tests on 18 doped crystals with gaps under 1 eV in r²SCAN, it missed 76 measured coefficients by 24 μV/K in the median, and nine in ten by under 100."}, "notes": ["BoltzTraP2 interpolated the bands from 286 k-points that symmetry leaves distinct, and misses further points near the edges by about 1 meV.", "Each mass is that of one parabolic band with as many holes and the same conductivity or Seebeck coefficient. Those are of the holes alone, and count the undoped crystal's own among them.", "The values without an axis are for grains of all orientations side by side. In so low a symmetry the axes are the conductivity's principal ones, which are found anew at each doping and temperature.", "While one sign of carrier conducts, the coefficient depends on how the relaxation time changes with energy, and not on its length. The second set of values has scattering in proportion to the density of states, which in doped crystals missed measurements by more, nearly always falling short, and sometimes had the wrong sign.", "The highest power factor is sought among the dopings of 10¹⁷ to 10²¹ per cm³ that give the coefficient the carriers' own sign, and leave the Fermi level within 0.5 eV of the gap.", "Doping only moves the Fermi level in the static crystal's bands, which is crude at 10²¹ per cm³. Phonon drag and polarons are left out, and whether the crystal can be so doped or so heated isn't calculated."], "caution": "Some of these results are doubtful; see the notes after them.", "values": {"net_doping_per_cm3": [1e+18, 1e+19, 1e+20, 1e+21], "seebeck_coefficient_microvolt_per_K": {"300 K": [620, 423, 235, 95], "600 K": [720, 524, 328, 145], "900 K": [259, 540, 368, 174]}, "seebeck_coefficient_with_scattering_by_density_of_states_microvolt_per_K": {"300 K": [556, 358, 168, 47], "600 K": [646, 452, 257, 90], "900 K": [-3, 457, 309, 124]}, "seebeck_coefficient_by_axis_microvolt_per_K": {"best conducting": {"300 K": [599, 402, 212, 80], "600 K": [695, 499, 304, 159], "900 K": [168, 562, 383, 186]}, "second": {"300 K": [640, 443, 256, 107], "600 K": [741, 544, 348, 125], "900 K": [368, 513, 346, 155]}, "third": {"300 K": [644, 446, 254, 101], "600 K": [733, 537, 340, 152], "900 K": [254, 547, 376, 179]}}, "conductivity_over_relaxation_time_1e18_per_ohm_m_s": {"300 K": [0.02, 0.2, 1.9, 18], "600 K": [0.017, 0.17, 1.7, 15], "900 K": [0.04, 0.15, 1.4, 13]}, "conductivity_over_relaxation_time_by_axis_1e18_per_ohm_m_s": {"best conducting": {"300 K": [0.03, 0.3, 2.8, 20], "600 K": [0.021, 0.21, 2.1, 18], "900 K": [0.049, 0.17, 1.6, 15]}, "second": {"300 K": [0.017, 0.17, 1.8, 20], "600 K": [0.018, 0.18, 1.8, 17], "900 K": [0.042, 0.16, 1.5, 13]}, "third": {"300 K": [0.012, 0.12, 1.3, 13], "600 K": [0.012, 0.12, 1.2, 12], "900 K": [0.031, 0.11, 1.1, 9.8]}}, "undoped_seebeck_coefficient_microvolt_per_K": {"600 K": 67, "900 K": 48}, "undoped_seebeck_coefficient_with_scattering_by_density_of_states_microvolt_per_K": {"600 K": -340, "900 K": -190}, "undoped_seebeck_coefficient_by_axis_microvolt_per_K": {"best conducting": {"600 K": -8, "900 K": -50}, "second": {"600 K": 231, "900 K": 176}, "third": {"600 K": 3, "900 K": 42}}, "undoped_conductivity_over_relaxation_time_1e18_per_ohm_m_s": {"600 K": 0.0011, "900 K": 0.037}, "undoped_conductivity_over_relaxation_time_by_axis_1e18_per_ohm_m_s": {"best conducting": {"600 K": 0.0014, "900 K": 0.047}, "second": {"600 K": 0.00096, "900 K": 0.037}, "third": {"600 K": 0.00083, "900 K": 0.029}}, "undoped_carriers_of_each_sign_per_cm3": {"600 K": 3.1e+16, "900 K": 1.4e+18}, "fermi_level_below_the_valence_band_top_eV": {"300 K": [-0.12, -0.06, 0.01, 0.12], "600 K": [-0.3, -0.19, -0.06, 0.09], "900 K": [-0.46, -0.33, -0.15, 0.05]}, "conductivity_mass_in_electron_masses": {"300 K": [1.4, 1.4, 1.4, 1.6], "600 K": [1.6, 1.6, 1.6, 1.8], "900 K": [2.0, 2.0, 2.0, 2.2]}, "seebeck_mass_in_electron_masses": {"300 K": [2.7, 2.7, 2.8, 3.4], "600 K": [2.9, 2.9, 3.0, 2.9], "900 K": [2.7, 2.7, 2.7, 2.5]}, "highest_power_factor_over_relaxation_time_1e10_W_per_m_K2_s": {"300 K": 17, "600 K": 33, "900 K": 39}, "doping_at_that_power_factor_per_cm3": {"300 K": 7e+20, "600 K": 8e+20, "900 K": 9e+20}, "seebeck_coefficient_at_that_power_factor_microvolt_per_K": {"300 K": 112, "600 K": 165, "900 K": 186}, "gap_of_these_bands_eV": 0.92}, "structure": {"cell": {"a": 6.663, "b": 6.564, "c": 6.734, "beta": 113.63}, "sites": [["Os", "4e", 0.2238, 0.0009, 0.2051], ["Sb", "4e", 0.3598, 0.1391, 0.6154], ["Te", "4e", 0.1534, 0.6345, 0.318]], "relaxed_in": "r²SCAN", "starting_structure": "a calculated one from the Materials Project"}, "ground_state": {"method": "r²SCAN", "program": "dft", "energy_above_hull_meV_per_atom": 0, "magnetic_order": "none"}, "notes_on_the_results": {"notes": ["The undoped crystal's own electrons and holes change the coefficient by 10 μV/K or more up to 10¹⁹ per cm³ at 900 K, and the second set's often at heavier doping and lower temperature too. Those values hang on the gap, and on giving electrons and holes the same relaxation time. r²SCAN usually makes a gap too narrow. HSE06 gives these bands a gap of 1.34 eV.", "The bands have a gap of 0.92 eV, against a gap of 0.97 eV without spin–orbit coupling.", "Within 0.3 eV of their top, the valence bands have maxima at the zone-boundary point k = (0.5, 0, 0) (one valley), at the zone-boundary point k = (0, 0.5, 0.5) (one valley, 0.05 eV lower), at the zone-boundary point k = (0.5, 0, 0) (one valley, 0.13 eV lower) and at the zone-boundary point k = (0, 0.5, 0.5) (one valley, 0.16 eV lower). Here k is in the reciprocal axes of the conventional cell. Valleys with a barrier of under 15 meV between them count as one.", "The undoped values hang on the gap, and the coefficient above all on the assumption that electrons and holes have the same relaxation time. At 600 and 900 K the two sets disagree even in its sign, so the bands alone don't settle it. At 600 K they hold only for a perfect crystal, since a real one's defects can outnumber so few carriers. At 300 K the gap is too wide for the sums to give them.", "The remaining notes are on the crystal's structure and ground state.", "Without spin–orbit coupling, a narrow gap in r²SCAN of a compound of Sb, Te, Hg or Tl can be too wide as well as too narrow."]}, "run_times": {"this_property": ["r²SCAN+SOC single point with band energies, 4 runs (12 atoms, 72 k-points): from 12 s (bands at 20 k-points) to 1.9 min (bands at 129 k-points) on 16 vCPUs, summing to 3.9 min.", "BoltzTraP2, band interpolation and Boltzmann transport (12 atoms, 13 bands, 286 irreducible k-points): 4 s on 4 vCPUs (Intel Xeon).", "BoltzTraP2, band interpolation and search for valleys (12 atoms, 13 bands, 286 irreducible k-points): 3 s on 4 vCPUs (Intel Xeon).", "Together these used 62 vCPU-minutes."]}}